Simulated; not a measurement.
{"subject": "a clean grain boundary", "material": "TiO2 (rutile)", "boundary": "(221)[1-10] symmetric tilt boundary", "method": "Plane-wave PAW DFT in our DFT code, at 0 K, without vibrations or spin–orbit coupling. The cell is a periodic bicrystal of 126 atoms, with two equivalent boundaries about 16 Å apart. r²SCAN relaxed its atoms (to 0.01 eV/Å, from a shaken start in place of the program's test for saddles) and its third vector, with the other two held at r²SCAN's bulk lattice. The boundary's energy is the bicrystal's excess over the perfect crystal, on the same k-points in the plane. The work of separation is the energy to part one boundary into two faces in the same repeat, so it has no plastic work and no larger reconstruction. The faces are as the cut leaves them, and may keep part of the boundary. r²SCAN relaxed the faces on a coarser mesh, and their energy is on the bicrystal's. The values in HSE06 and PBEsol are single points on r²SCAN's structures, scaled evenly to each method's own bulk volume. The bicrystal's mesh has 12 k-points (8 in HSE06), a Gaussian smearing of 0.01 eV is extrapolated to none, and the smooth cutoff's middle is 540 eV in r²SCAN, 510 eV in HSE06 and 510 eV in PBEsol. The search for lower electronic states was on for these energies.", "search": "Potentials only proposed the structures. 1,869 trials, many with annealing, varied the grains' slide and the boundary's number of atoms, in one coincidence cell alone, at the crystal's own composition. Most ran on the learned potential NEP89, and the learned potential PET-MAD ranked the best. The first two searches, which were independent, ended on the same energy. r²SCAN relaxed 4 candidates, and this is the lowest that ended soundly, or the simplest within 0.003 J/m² plus 0.7% of it. The cut is the weakest that the potential found among 37 flat and wavy ones, with the two weakest compared in r²SCAN.", "lab_check": "Too few measurements could be compared to pass or fail our energies of oxides' boundaries. The mean error of r²SCAN was 0.83 J/m² for 2 loosely measured polycrystals, MgO and Al₂O₃ (45% of their size). Two or three ordered boundaries stood for each.", "our_tests": "These are of samples from all our crystals. Of 62 boundaries searched again, about three times as long and from other seeds, 4 fell by 3 to 5% in energy and no other by over 1%. In 30, grains 1.7 times as thick changed the energy by 1.3% on average (at most 6.5%), and the excess volume by 0.03 Å (10% of its mean). Relaxing 13 again, with no symmetry and the program's own tolerances and test for saddles, left 12 within 0.5%, while one grain of the other transformed. On six, VASP's r²SCAN was within 3% of our DFT code's in the work of separation, and in the energy within 4%, or 0.003 J/m² for a twin of 0.02.", "doubts": ["Its work of separation is an upper bound, as a larger repeat or a further search may find a weaker cut.", "Some of these results are doubtful; see the notes after them."], "geometry": {"relation": "The upper grain is the lower one turned by 180° about the boundary's normal.", "disorientation_deg": 58, "lower_grain's_directions": {"x": "[1-10]", "y": "[11-4]"}, "r²SCAN_lattice_constants_A": [4.596, 4.596, 2.953], "in_series": ["symmetric tilt about [1-10], at 122° (the tilt angle, which is 0° on (001))", "twins by 180° about the boundary's normal"]}, "boundary_energy_J_m2": {"r²SCAN": 1.045, "HSE06": 0.911, "PBEsol": 0.936}, "work_of_separation_J_m2": {"r²SCAN": 1.33, "HSE06": 1.11, "PBEsol": 1.19}, "agreement": "The methods agree on the sign of the boundary's energy, and span 13% of r²SCAN's value. The methods agree on the sign of the work of separation, and span 17% of r²SCAN's value.", "r²SCAN_plain_faces": {"about": "r²SCAN relaxed the perfect crystal's slab, 14 Å thick or more and in its smallest repeat, at the flat cut on this plane that the potential found weakest. Where the grains' planes differ, it's the mean of their two slabs. Those faces may be polar, and then lie far above the reconstructed ones that a real crystal would have. The work to those faces is the work of that cleaving less the boundary's energy.", "work_of_cleaving_the_perfect_crystal_J_m2": 3.07, "work_of_separation_to_those_faces_J_m2": 2.02}, "r²SCAN_form": {"about": "A bond joins unlike atoms within 2.48 Å, so any between like atoms go uncounted. An atom is disturbed if its nearest shells, of twelve or more atoms, lie, as a root mean square, over a tenth of the shortest bond from their places in either grain. A hole's radius is the distance from its middle to the nearest nucleus. Counts are for one boundary.", "excess_volume_A3_per_A2": 1.0, "repeat_in_coincidence_cells": 1, "repeat's_area_A2": 43.8, "the_boundary's_plane_is": "no mirror or glide plane", "disturbed_atoms_per_nm2": 63.9, "net_bonds_missing_per_nm2": 9.1, "bonds_cut_in_separation_per_nm2": 13.7, "shortest_distances_A": {"bicrystal": {"O–O": 2.46, "O–Ti": 1.76, "Ti–Ti": 2.76}, "bulk": {"O–O": 2.54, "O–Ti": 1.95, "Ti–Ti": 2.95}}, "roomiest_hole's_radius_A": {"bicrystal": 2.26, "bulk": 1.82}}, "r²SCAN_sites": {"about": "The 12 most disturbed of the boundary's unlike sites, and then the bulk's.", "columns": ["element", "height_over_the_boundary_A", "in_each_repeat", "bonds", "shortest_bond_A", "mean_bond_A", "voronoi_volume_A3", "bader_charge_e"], "rows": [["O", 1.11, 1, 2, 1.79, 1.81, 16.7, -1.01], ["Ti", 0.9, 1, 5, 1.8, 1.92, 9.2, 2.3], ["O", -0.54, 2, 3, 1.95, 2.0, 13.7, -1.2], ["O", -2.03, 1, 2, 1.78, 1.82, 15.4, -1.02], ["Ti", -1.89, 1, 5, 1.76, 1.91, 8.9, 2.29], ["O", -1.16, 1, 2, 1.81, 1.83, 19.2, -1.09], ["O", -0.49, 1, 3, 1.83, 1.91, 11.3, -1.14], ["Ti", -0.84, 1, 6, 1.81, 2.03, 8.6, 2.33], ["Ti", 1.31, 1, 6, 1.82, 1.96, 7.6, 2.35], ["O", 1.41, 2, 3, 1.93, 1.97, 13.4, -1.2], ["Ti", -2.28, 1, 6, 1.78, 1.97, 7.6, 2.34], ["Ti", 2.43, 1, 5, 1.78, 1.9, 9.2, 2.32], ["Ti", "bulk", null, 6, 1.95, 1.96, 7.6, 2.38], ["O", "bulk", null, 3, 1.95, 1.96, 11.8, -1.19]]}, "band_edges_eV": {"about": "The bicrystal's levels are of its sampled k-points alone, which can miss their extremes by tenths of an eV, and a level within about 0.05 eV of an edge can't be told from it. The grains' edges are the perfect crystal's, aligned by the potentials at the atoms in their middles, and where the grains differ, the edge nearer to midgap is taken, and their offset alone narrows the cell's gap. A level beyond its edge, or a gap wider than the crystal's, comes from that sampling or the thin grains, and means only that no level was found in the gap there.", "r²SCAN": {"gap": 2.31, "the_perfect_crystal's_gap": 2.22, "highest_filled_level_over_the_valence_edge": -0.19, "lowest_empty_level_over_the_conduction_edge": 0.1, "upper_grain's_edges_over_the_lower's": -0.2}, "HSE06": {"gap": 3.45, "the_perfect_crystal's_gap": 3.41, "highest_filled_level_over_the_valence_edge": -0.21, "lowest_empty_level_over_the_conduction_edge": 0.09, "upper_grain's_edges_over_the_lower's": -0.25}, "PBEsol": {"gap": 1.98, "the_perfect_crystal's_gap": 1.86, "highest_filled_level_over_the_valence_edge": -0.18, "lowest_empty_level_over_the_conduction_edge": 0.11, "upper_grain's_edges_over_the_lower's": -0.17}}, "r²SCAN_other_forms": [{"repeat_in_coincidence_cells": 1, "boundary_energy_J_m2": 1.046, "excess_volume_A3_per_A2": 0.74}, {"repeat_in_coincidence_cells": 1, "boundary_energy_J_m2": 1.048, "excess_volume_A3_per_A2": 0.48}], "r²SCAN_structure": {"about": "The relaxed bicrystal, in Cartesian Å. One boundary lies at z = 15.95, and the other at about 0.", "cell": [[6.5, 0.0, 0.0], [3.25, 6.741, 0.0], [0.0, 1.804, 31.907]], "atoms": ["O 1.63 0.67 0.34", "O 6.12 2.30 0.38", "O 3.63 2.30 0.38", "Ti 1.63 2.64 0.68", "O 8.13 4.45 1.00", "Ti 4.88 1.56 1.74", "O 4.88 5.01 1.88", "O 3.64 0.14 2.10", "O 6.11 0.14 2.10", "Ti 4.88 6.77 2.12", "O 1.63 2.13 2.43", "Ti 8.13 5.44 2.53", "O 4.88 2.49 3.23", "O 2.88 4.35 3.56", "O 6.87 4.35 3.56", "Ti 4.88 4.47 3.65", "O 4.88 6.30 4.03", "Ti 1.63 3.10 4.32", "O 8.13 6.66 4.67", "O 6.86 1.80 5.01", "O 2.89 1.80 5.01", "Ti 4.88 1.75 5.14", "O 4.88 3.70 5.47", "Ti 1.63 0.55 5.83", "O 8.13 4.03 6.05", "Ti 8.13 5.94 6.36", "O 6.14 5.96 6.47", "O 3.61 5.96 6.47", "O 4.88 1.11 6.88", "Ti 4.88 4.64 7.13", "O 1.63 1.48 7.49", "O 6.15 3.37 7.90", "O 3.60 3.37 7.90", "Ti 1.63 3.37 7.90", "O 8.13 5.26 8.31", "Ti 4.88 2.10 8.67", "O 4.88 5.63 8.92", "O 3.61 0.79 9.33", "O 6.14 0.79 9.33", "Ti 1.63 0.81 9.44", "O 1.63 2.71 9.75", "Ti 8.13 6.19 9.97", "O 4.88 3.04 10.33", "Ti 4.88 5.00 10.66", "O 2.89 4.94 10.79", "O 6.86 4.94 10.79", "O 4.88 6.83 11.13", "Ti 1.63 3.65 11.48", "O 8.13 7.18 11.77", "Ti 4.88 2.27 12.15", "O 6.87 2.39 12.23", "O 2.88 2.39 12.23", "O 4.88 4.25 12.57", "Ti 1.63 1.30 13.27", "O 8.13 4.61 13.37", "Ti 8.13 6.71 13.68", "O 6.11 6.60 13.70", "O 3.64 6.60 13.70", "O 4.88 1.73 13.92", "Ti 4.88 5.18 14.06", "O 1.63 2.29 14.80", "Ti 1.63 4.10 15.11", "O 3.63 4.44 15.41", "O 6.12 4.44 15.41", "O 8.13 6.07 15.46", "Ti 4.88 4.88 16.86", "O 4.88 1.44 17.07", "Ti 8.13 6.37 17.27", "O 6.10 6.30 17.37", "O 3.65 6.30 17.37", "O 1.63 4.35 17.51", "O 4.88 3.93 18.38", "Ti 4.88 7.39 18.38", "O 6.88 2.08 18.74", "O 2.87 2.08 18.74", "Ti 4.88 1.95 18.79", "Ti 1.63 3.51 19.10", "O 8.13 6.88 19.24", "O 4.88 6.49 19.92", "O 6.86 4.60 20.16", "O 2.89 4.60 20.16", "Ti 4.88 4.50 20.39", "O 4.88 2.69 20.70", "Ti 8.13 5.83 20.97", "O 1.63 2.29 21.35", "O 2.89 7.14 21.70", "O 6.86 7.14 21.70", "Ti 4.88 7.23 21.78", "O 4.88 5.21 22.10", "Ti 4.88 1.67 22.43", "O 8.13 4.89 22.70", "Ti 1.63 3.04 23.04", "O 3.61 2.98 23.15", "O 6.14 2.98 23.15", "O 4.88 7.82 23.56", "Ti 4.88 4.27 23.85", "O 8.13 7.47 24.14", "O 6.14 5.57 24.55", "O 3.61 5.57 24.55", "Ti 8.13 5.51 24.66", "O 1.63 3.66 25.01", "Ti 4.88 6.88 25.27", "O 4.88 3.34 25.60", "Ti 8.13 8.06 25.92", "O 3.61 8.15 26.00", "O 6.14 8.15 26.00", "O 8.13 6.26 26.36", "Ti 1.63 2.72 26.73", "O 4.88 5.86 27.01", "Ti 4.88 4.05 27.31", "O 2.89 3.94 27.54", "O 6.86 3.94 27.54", "O 4.88 2.05 27.79", "O 1.63 1.67 28.46", "Ti 8.13 5.04 28.60", "Ti 4.88 6.60 28.92", "O 2.87 6.47 28.97", "O 6.88 6.47 28.97", "Ti 8.13 7.90 29.32", "O 4.88 4.61 29.32", "O 1.63 4.20 30.19", "O 3.65 2.25 30.34", "O 6.10 2.25 30.34", "Ti 1.63 2.18 30.44", "O 4.88 7.11 30.64", "Ti 4.88 3.66 30.85"]}, "notes_on_the_results": {"doubts": ["In our r²SCAN runs a stack of (101) twins, which is the α-PbO₂ structure, lies below rutile, so a boundary can gain by growing it.", "The grains are distorted even in their middles (an atom's neighbours lie up to 0.14 Å from their places), so the two boundaries interact. ", "Its other forms may differ from it only in their grains' thickness."]}, "run_times": ["search for the boundary's low forms, on the learned potential NEP89 (in LAMMPS) and the learned potential PET-MAD, 2 runs: 1,380 to 1,528 s each on 16 vCPUs (AMD EPYC).", "r²SCAN relaxation of the bulk, in our DFT code (6 atoms): 9 s on 16 vCPUs (AMD EPYC).", "r²SCAN relaxation of one form of the boundary, with single points of it and of the perfect crystal, in our DFT code, 4 runs (120 to 132 atoms): 232 to 316 s each on 16 vCPUs (AMD EPYC, Intel Xeon).", "r²SCAN single points of the bicrystal and the perfect crystal, in our DFT code, 3 runs (120 to 132 atoms): 229 to 890 s each on 16 vCPUs (AMD EPYC, Intel Xeon).", "search for the weakest cut, on the learned potential PET-MAD (126 atoms): 208 s on 16 vCPUs (Intel Xeon).", "r²SCAN relaxation and single point of the cleaved cell, in our DFT code, 3 runs (60 to 126 atoms): 111 to 1,204 s each on 16 vCPUs (AMD EPYC, Intel Xeon).", "HSE06 relaxation of the bulk, in our DFT code (6 atoms): 50 s on 16 vCPUs (AMD EPYC).", "HSE06 single points of the bicrystal and the perfect crystal, in our DFT code (126 atoms): 75 s on one H100.", "HSE06 single point of the cleaved cell, in our DFT code (126 atoms): 71 s on one H100.", "PBEsol relaxation of the bulk, in our DFT code (6 atoms): 7 s on 16 vCPUs (AMD EPYC).", "PBEsol single points of the bicrystal and the perfect crystal, in our DFT code (126 atoms): 236 s on 16 vCPUs (Intel Xeon).", "PBEsol single point of the cleaved cell, in our DFT code (126 atoms): 234 s on 16 vCPUs (AMD EPYC).", "search for the perfect crystal's weakest flat cut, on the learned potential PET-MAD (60 atoms): 68 s on 8 vCPUs (AMD EPYC)."]}